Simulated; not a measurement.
{"formula": "Ir2FeGa", "space_group": "P4/mmm", "property": "magnetic ground state among collinear orders", "method": {"name": "r²SCAN", "program": "dft", "known_error": "On metals of V to Ni other than oxides and halides in our tests, it told rightly whether a magnet has a net moment or is an antiferromagnet in 82 of 96, made strong magnets' net moments 14% too large on average, and gave moments to 13 of 22 that have no magnetic order. Its competing phases and elements may have used any of our builds. Put on one zero, their energies agreed within 0.13 meV per atom in nine of ten, but about one magnetic run in fifty ended in another state."}, "notes": ["The moments are spins alone, and a site's is that within a sphere whose radius is about 0.4 of its atom's shortest bond.", "The values with spin–orbit coupling rest on a further run, with no atom moved and the spins started along c. All the others leave it out.", "Moments that are too large can reverse the polarisation's sign, as they do in iron.", "r²SCAN puts the magnetic metals Cr, Fe and Co too low in energy beside many of their compounds, so one that has been made can seem unstable, most of all where that element is among its competing phases.", "In our tests r²SCAN made most magnetic metals' net moments too large, a few by over half. A weak moment can be several times too large, and even a large one may not be real."], "caution": "Some of these results are doubtful; see the notes after them.", "values": {"magnetic_order": "ferromagnetic", "kind_of_order_is_decided_in_this_method": true, "net_moment_μB_per_formula_unit": 4.42, "magnetisation_T": 0.94, "site_moments_μB": {"Ir": 0.53, "Fe": 3.39}, "spin_polarisation_at_fermi_level_percent": -44, "with_spin_orbit": {"sizes_of_spin_moments_μB": {"Ir": 0.52, "Fe": 3.37}, "net_spin_moment_μB_per_formula_unit": 4.37}, "without_it_on_the_same_k_points": {"sizes_of_spin_moments_μB": {"Ir": 0.53, "Fe": 3.39}, "net_spin_moment_μB_per_formula_unit": 4.41}, "list_of_orders": [{"order": "parallel spins", "energy_meV_per_magnetic_atom": 0}, {"order": "spins opposed in none of the Fe–Fe pairs at 3.02 Å and half at 5.99 Å", "energy_meV_per_magnetic_atom": 36}, {"order": "spins opposed in none of the Fe–Fe pairs at 3.02 Å and all at 5.99 Å", "energy_meV_per_magnetic_atom": 50}, {"order": "spins opposed in all of the Fe–Fe pairs at 3.02 Å and none at 5.99 Å", "energy_meV_per_magnetic_atom": 57}]}, "structure": {"cell": {"a": 3.021, "c": 5.994}, "sites": [["Ir", "2g", 0, 0, 0.2502], ["Fe", "1c", 0.5, 0.5, 0], ["Ga", "1d", 0.5, 0.5, 0.5]], "relaxed_in": "r²SCAN", "starting_structure": "a calculated one from the Open Quantum Materials Database"}, "ground_state": {"method": "r²SCAN", "program": "dft", "energy_above_hull_meV_per_atom": 22}, "notes_on_the_results": {"notes": ["By their coarse meshes of k-points, the list's energies can be several meV off.", "The polarisation is averaged over about 0.1 eV, and is negative since it favours the minority spin.", "The crystal lies 22 meV per atom above another structure of this formula, one from the Materials Project in space group Fm-3m.", "This is the lowest state found from ten collinear starts. The list's distances and energies, per Fe, are from rougher runs with fewer k-points, on the structure relaxed from parallel spins. With the two compared states relaxed and with the full k-points, the best other state of short period (spins opposed in none of the pairs at 3.02 Å and all at 5.99 Å) lies 46 meV per Fe higher. An order that turns over less often, as with two layers up and two down, or unevenly, as with one spin in four, lies closer to parallel spins, at +36 meV per Fe in the rougher runs, but isn't counted as the best other state. The list leaves out further states, from +64 up."]}}